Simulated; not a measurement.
{"formula": "HgC4N3H5Cl2", "space_group": "P2_1/m", "property": "Seebeck coefficient against doping and temperature", "of": {"carriers": "electrons"}, "method": {"name": "Boltzmann equation at a constant relaxation time, on r²SCAN's bands with spin–orbit coupling and without rVV10", "program": "The DFT code and BoltzTraP2 26.3.1", "known_error": "In our only tests with gaps over 1 eV in r²SCAN, on three oxides and TiCoSb, whose gaps reach 2.2 eV, it fell short of all 14 measured coefficients, typically by a third. Our checks add no k-points between the lines that a note describes, so a value can occasionally be off by several times what they show, above all where many bands cross near an edge, as in a supercell."}, "notes": ["Each mass is that of one parabolic band with as many electrons and the same conductivity or Seebeck coefficient.", "The values without an axis are for grains of all orientations side by side. In so low a symmetry the axes are the conductivity's principal ones, which are found anew at each doping and temperature.", "While one sign of carrier conducts, the coefficient depends on how the relaxation time changes with energy, and not on its length. The second set of values has scattering in proportion to the density of states, which in doped crystals missed measurements by more, nearly always falling short, and sometimes had the wrong sign.", "The highest power factor is sought among the dopings of 10¹⁷ to 10²¹ per cm³ that give the coefficient the carriers' own sign, and leave the Fermi level within 0.5 eV of the gap.", "Doping only moves the Fermi level in the static crystal's bands, which is crude at 10²¹ per cm³. Phonon drag and polarons are left out, and whether the crystal can be so doped or so heated isn't calculated.", "The remaining notes are on the crystal's structure and ground state.", "The gap in r²SCAN+rVV10 is typically 20 to 30% too narrow, by our tests."], "structure": {"cell": {"a": 3.756, "b": 13.801, "c": 7.025, "beta": 96.64}, "sites": [["Hg", "2a", 0, 0, 0], ["C", "2e", 0.0674, 0.25, 0.083], ["C", "2e", 0.8635, 0.25, 0.4391], ["C", "4f", 0.0861, 0.6646, 0.6581], ["N", "2e", 0.1791, 0.25, 0.9094], ["N", "4f", 0.012, 0.1636, 0.1656], ["H", "2e", 0.7842, 0.25, 0.582], ["H", "4f", 0.128, 0.5946, 0.5943], ["H", "4f", 0.2663, 0.1872, 0.8559], ["Cl", "4f", 0.4781, 0.555, 0.2532]], "relaxed_in": "r²SCAN+rVV10", "starting_structure": "a measured one from the Crystallography Open Database"}, "values": {"net_doping_per_cm3": [1e+18, 1e+19, 1e+20, 1e+21], "seebeck_coefficient_microvolt_per_K": {"300 K": [-508, -312, -136, -41], "600 K": [-606, -409, -220, -81], "900 K": [-670, -472, -278, -113]}, "seebeck_coefficient_with_scattering_by_density_of_states_microvolt_per_K": {"300 K": [-456, -261, -90, 13], "600 K": [-542, -344, -154, 0], "900 K": [-597, -399, -205, -31]}, "seebeck_coefficient_by_axis_microvolt_per_K": {"best conducting": {"300 K": [-509, -314, -138, -47], "600 K": [-611, -413, -225, -87], "900 K": [-675, -477, -283, -116]}, "second": {"300 K": [-508, -312, -136, -34], "600 K": [-603, -406, -216, -70], "900 K": [-663, -465, -271, -102]}, "third": {"300 K": [-507, -311, -134, -36], "600 K": [-600, -403, -213, null], "900 K": [-668, -470, -277, -121]}}, "conductivity_over_relaxation_time_1e18_per_ohm_m_s": {"300 K": [0.024, 0.24, 2.3, 15], "600 K": [0.021, 0.21, 2.0, 13], "900 K": [0.016, 0.16, 1.5, 10]}, "conductivity_over_relaxation_time_by_axis_1e18_per_ohm_m_s": {"best conducting": {"300 K": [0.034, 0.34, 3.2, 23], "600 K": [0.029, 0.29, 2.8, 20], "900 K": [0.023, 0.23, 2.2, 16]}, "second": {"300 K": [0.022, 0.22, 2.1, 13], "600 K": [0.018, 0.18, 1.7, 11], "900 K": [0.014, 0.14, 1.3, 8.7]}, "third": {"300 K": [0.017, 0.17, 1.6, 9.1], "600 K": [0.014, 0.14, 1.4, 8.2], "900 K": [0.011, 0.11, 1.0, 6.9]}}, "fermi_level_above_the_conduction_band_bottom_eV": {"300 K": [-0.09, -0.03, 0.06, 0.24], "600 K": [-0.24, -0.12, 0.02, 0.21], "900 K": [-0.42, -0.24, -0.06, 0.17]}, "conductivity_mass_in_electron_masses": {"300 K": [1.2, 1.2, 1.2, 1.9], "600 K": [1.4, 1.4, 1.4, 2.2], "900 K": [1.8, 1.8, 1.9, 2.7]}, "seebeck_mass_in_electron_masses": {"300 K": [1.1, 1.1, 1.1, 1.4], "600 K": [1.2, 1.2, 1.2, 1.4], "900 K": [1.3, 1.3, 1.3, 1.4]}, "highest_power_factor_over_relaxation_time_1e10_W_per_m_K2_s": {"300 K": 4.3, "600 K": 11, "900 K": 16}, "doping_at_that_power_factor_per_cm3": {"300 K": 1e+20, "600 K": 3e+20, "900 K": 4e+20}, "seebeck_coefficient_at_that_power_factor_microvolt_per_K": {"300 K": -139, "600 K": -147, "900 K": -168}, "gap_of_these_bands_eV": 2.85}, "ground_state": {"method": "r²SCAN+rVV10", "program": "dft", "energy_above_hull_meV_per_atom": 184, "magnetic_order": "none"}, "notes_on_the_results": {"notes": ["The bands have a gap of 2.85 eV, against a gap of 2.88 eV without spin–orbit coupling.", "The sums count the calculated bands' states within 1.2 eV of the band edges, with BoltzTraP2's limit on the Fermi function's argument (fd._FD_XMAX) set to 60. For the second set, our script finds the mean squared velocity at each energy in bins of 0.005 meV, on up to eight randomly shifted k-meshes.", "BoltzTraP2 interpolated the bands from 1,548 k-points that symmetry leaves distinct, and misses further points near the edges by about 1 meV. The crystal's lattice planes lie up to 13.8 Å apart, so each k-point near a band edge was put on a line of 16 across the zone, at right angles to those planes. As a check, the sums were repeated with lines of half as many, and with a Fourier series that is smoother from one line to the next, each time with other random shifts. That changes the given tables of Seebeck coefficients and conductivities by 5% or less, with a coefficient's size taken as at least 86 μV/K and at most 500. Any that it changes by over 5%, or doesn't give, is null, as is an axis's coefficient wherever its conductivity is. So is any mass or power factor that rests on one, or itself changes by over 10%, or whose best doping isn't settled."]}, "run_times": {"this_property": ["r²SCAN single point (30 atoms, 36 k-points): 15 s on 4 vCPUs (AMD EPYC).", "r²SCAN single point (30 atoms, 112 k-points): 12 s on 16 vCPUs (AMD EPYC).", "r²SCAN single point with band energies (30 atoms, 36 k-points, bands at 73 k-points): 17 s on 16 vCPUs (AMD EPYC).", "r²SCAN single point with band energies (30 atoms, 36 k-points, bands at 5 k-points): 16 s on 4 vCPUs (AMD EPYC).", "r²SCAN+SOC single point with band energies, 3 runs (30 atoms, 36 k-points): from 26 s (bands at 44 k-points) to 87 s (bands at 196 k-points) on 16 vCPUs (AMD EPYC), summing to 2.7 min.", "r²SCAN+SOC single point with band energies, 5 runs (30 atoms, 36 k-points): from 89 s to 11 min (both of those: bands at 245 k-points) on 16 vCPUs (Intel Xeon), summing to 26 min.", "BoltzTraP2, band interpolation and Boltzmann transport, 3 runs (30 atoms, 10 bands): from 19 s (822 irreducible k-points) to 63 s (1,548 irreducible k-points) on 4 vCPUs (AMD EPYC), summing to 2.2 min.", "Together these used 8.0 vCPU-hours."]}}